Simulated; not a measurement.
{"material": "amorphous SiO₂/largely crystalline HfO₂ with an oxide layer of 75% Lu and 25% Ga", "family": "dipole layers between amorphous silica and largely crystalline hafnia", "design": {"dopant": "Ga", "codopant": "Lu", "share": 75}, "added_cations_1e14_per_cm2": {"Ga": 1.81, "Lu": 5.44}, "method": "Learned potentials made this structure. NEP89 quenched the two films, and PET-MAD relaxed them, and then, with every mass set to 25 u, melted the middle of the stack at 5000 K, held it at 3200 K for 4.5 ps, cooled it to 1400 K in 9 ps and then to 100 K, and relaxed it. r²SCAN at 500 eV (PAW, Γ point, dipole correction) then relaxed it for up to 12 steps, towards 0.12 eV/Å. Atoms tagged 0 stayed where the potentials put them, and those tagged 2 moved as one body. The undoped stacks' and crystalline oxides' values were calculated beforehand in the DFT code, with the same PAW files. A threshold shift is the vacuum step of a blank, which is the same stack with a layer of HfO₂, less this stack's.", "check_against_measurements": "This method missed its check: for six elements, differences between mean shifts were 0.32 V off, where 0.25 was allowed and predicting no change gives 0.44. That supports a large change's direction, and not its size. The other quantities are unchecked. No measured shift was compared for Ga. No measured shift was compared for Lu.", "limits": "There is no silicon channel, gate metal or fixed charge, and the layer was put at the interface by hand. The potentials have no explicit long-range electrostatics. PET-MAD's energies favour large dipoles more than r²SCAN's do, so it probably exaggerates differences between layers. The slab's free faces can set its gap. The melt's height is fixed by an assumed volume for each oxide, which the added thickness mostly repeats.", "note": "This is one small glass. Its step scatters from glass to glass by 0.6 to 1.2 V, depending on the layer, so only the mean of many is a prediction. A state's shares are as the DFT code divides it among the atoms, and another division would give other shares.", "zero_of_the_shifts": "The blank only adds HfO₂ to HfO₂, which should shift nothing, yet its vacuum step lies 0.26 ± 0.05 V from that of the stack with no layer, for an unknown cause. So the zero of these shifts is unsure by about that much, and those from the blank were mostly more negative than the measured ones. This layer's mean shift is negative from the blank and positive from the stack with no layer, so the calculation doesn't show which way it moves a threshold.", "threshold_shift_of_all_cells_V": {"mean": -0.138, "standard_error": 0.07, "cells": 128, "mean_from_the_stack_with_no_layer": 0.127}, "r2SCAN": {"vacuum_step_hafnia_less_silica_eV": -1.037, "slab_gap_eV": 4.163, "highest_filled_state_shares": {"Si": 0.0, "O": 0.83, "Hf": 0.02, "Lu": 0.14, "Ga": 0.0}, "lowest_empty_state_shares": {"Si": 0.0, "O": 0.42, "Hf": 0.57, "Lu": 0.0, "Ga": 0.01}, "threshold_shift_V": -0.204, "largest_force_left_eV_per_angstrom": 0.092, "dopants": {"Ga": {"effective_coordination_number": 3.99, "oxygen_bond_angstrom": 1.84, "share_of_its_oxygens_on_Si": 0.5, "share_of_its_oxygens_on_Hf": 0.5}, "Lu": {"effective_coordination_number": 5.3, "oxygen_bond_angstrom": 2.197, "share_of_its_oxygens_on_Si": 0.38, "share_of_its_oxygens_on_Hf": 0.62}}, "Si_O_Si_bridges": 43, "oxygens_on_one_Si": 10, "O_O_bonds": 0}, "structure_from_the_learned_potentials": {"cell_angstrom": [10.5, 10.5, 29.0], "elements": "Si Si O O O O Si Si O Si Si Si O O Si O O O O O Si Si Si O Si Si O O Si Si O Si O O O O O Si Si O O O O O O O O O O O Si O Si O O O Si O O O Si O O O O O O O O Si Si O O O O O Hf Hf Hf O O O Hf O O O O O Hf O Hf O Hf O O O O Hf O O Hf O Hf Hf Hf O O Hf Hf O Hf O O O O O Hf O O O O O Hf Hf Hf O Hf O Hf O O O O O O Hf O O O O O Hf O Hf O Lu Ga Lu Lu O O Lu O Lu O O O O Ga Lu O O O O", "tags": "11101110100010000010101010011111000100001110011001001010010111100110010111211111121212222121212112221222111211222212111221212112221111222222112111111111111111111111", "positions_angstrom": [[4.779, 4.215, 12.117], [8.095, 1.142, 9.257], [1.86, 5.644, 9.623], [2.651, 1.291, 7.284], [4.968, 9.881, 12.809], [6.49, 0.162, 14.816], [3.334, 9.847, 12.835], [8.625, 1.405, 6.174], [3.258, 8.698, 16.853], [2.862, 2.906, 7.214], [1.826, 6.92, 8.567], [10.411, 3.842, 6.125], [7.752, 4.495, 13.617], [6.499, 3.457, 7.448], [7.624, 4.631, 7.492], [4.256, 3.054, 6.293], [7.015, 5.874, 6.668], [8.949, 10.359, 5.752], [2.922, 0.869, 13.279], [7.37, 8.236, 5.626], [9.755, 0.181, 12.906], [3.783, 0.12, 7.321], [2.347, 4.112, 9.994], [3.461, 9.398, 6.29], [3.571, 2.195, 13.894], [7.291, 8.768, 8.832], [8.755, 1.414, 7.818], [1.195, 2.172, 16.188], [7.411, 3.941, 10.291], [8.266, 8.18, 11.861], [6.033, 4.337, 11.067], [8.951, 4.991, 12.598], [2.096, 7.242, 5.421], [6.136, 8.044, 7.942], [7.091, 1.838, 5.688], [0.441, 1.019, 12.121], [9.135, 4.276, 7.037], [0.604, 6.722, 5.908], [6.324, 7.329, 6.479], [3.176, 3.6, 8.673], [2.793, 8.759, 13.882], [8.391, 1.022, 12.936], [7.237, 2.384, 9.847], [7.843, 4.937, 9.056], [9.776, 2.42, 5.543], [7.639, 8.168, 10.344], [1.649, 8.341, 9.338], [1.421, 3.504, 6.708], [3.222, 7.095, 7.744], [8.539, 6.615, 12.335], [3.409, 7.758, 6.266], [8.639, 8.682, 7.873], [6.044, 9.405, 13.894], [4.869, 7.239, 5.757], [2.911, 9.509, 11.319], [10.0, 7.893, 5.643], [8.78, 8.806, 6.225], [1.474, 0.466, 9.729], [7.026, 10.352, 9.08], [7.176, 8.532, 13.069], [0.509, 1.475, 10.563], [4.842, 2.748, 12.94], [1.149, 2.997, 10.335], [5.224, 0.85, 7.097], [3.758, 9.966, 8.782], [8.69, 4.12, 11.261], [2.655, 3.494, 14.199], [0.204, 5.249, 5.288], [0.657, 6.54, 7.526], [2.463, 9.692, 9.784], [5.748, 2.313, 6.576], [9.468, 1.135, 10.125], [6.13, 4.32, 18.196], [6.335, 2.243, 19.917], [7.887, 2.505, 23.707], [8.73, 1.097, 17.87], [7.511, 2.751, 18.342], [4.654, 4.474, 19.465], [5.088, 7.786, 19.589], [6.077, 0.341, 17.83], [3.493, 4.23, 17.516], [2.637, 6.01, 23.7], [7.282, 5.993, 17.483], [10.328, 2.508, 23.65], [0.994, 9.506, 20.057], [7.889, 6.004, 23.702], [2.63, 9.509, 23.704], [10.282, 7.761, 21.693], [9.033, 7.757, 23.279], [6.336, 7.819, 17.94], [6.446, 9.505, 22.179], [8.65, 4.515, 18.225], [9.034, 0.754, 23.282], [0.522, 6.034, 20.077], [7.56, 4.252, 21.89], [3.744, 9.357, 19.707], [3.287, 6.228, 15.789], [3.78, 0.756, 23.28], [5.032, 0.755, 21.695], [7.562, 0.753, 21.894], [10.039, 0.832, 19.581], [5.033, 7.754, 21.693], [3.78, 7.758, 23.277], [3.783, 4.257, 23.281], [10.272, 7.873, 19.612], [8.253, 6.564, 15.765], [0.756, 0.429, 17.959], [1.197, 6.01, 22.174], [10.123, 0.912, 16.147], [3.471, 0.741, 18.02], [6.447, 6.004, 22.178], [7.561, 7.756, 21.892], [5.032, 4.256, 21.696], [10.284, 0.756, 21.694], [6.028, 5.542, 15.966], [10.329, 6.009, 23.647], [2.171, 5.94, 17.494], [1.049, 7.786, 17.994], [3.828, 2.643, 19.678], [2.31, 7.761, 21.885], [2.312, 0.76, 21.888], [6.271, 9.519, 20.026], [6.446, 2.502, 22.18], [7.675, 9.459, 18.104], [1.194, 9.51, 22.174], [10.32, 10.389, 14.412], [4.851, 0.766, 19.55], [10.325, 9.51, 23.649], [1.197, 2.509, 22.176], [2.635, 2.509, 23.705], [8.873, 7.323, 18.244], [9.36, 2.54, 15.266], [8.959, 9.56, 19.638], [6.788, 2.52, 16.313], [5.071, 9.505, 23.647], [9.034, 4.254, 23.277], [5.077, 2.505, 23.653], [5.079, 6.009, 23.653], [7.882, 9.506, 23.712], [2.311, 4.258, 21.89], [1.058, 4.348, 18.141], [10.215, 4.177, 19.569], [10.283, 4.255, 21.691], [2.336, 9.583, 18.3], [4.268, 1.987, 15.378], [0.62, 3.933, 14.983], [5.637, 1.081, 16.206], [6.745, 6.361, 14.187], [9.959, 7.565, 16.303], [0.954, 2.439, 19.958], [6.107, 6.053, 20.082], [7.569, 2.41, 14.228], [4.958, 5.293, 13.324], [4.35, 4.42, 15.539], [8.992, 9.467, 16.594], [3.637, 6.307, 19.106], [0.71, 5.833, 16.051], [5.463, 8.18, 14.811], [3.657, 7.953, 15.266], [2.235, 2.482, 18.076], [9.472, 9.224, 12.095], [8.957, 2.561, 19.852], [10.377, 4.776, 13.211], [3.393, 4.219, 11.248]]}, "structure_after_r2SCAN": {"cell_angstrom": [10.5, 10.5, 29.0], "elements": "Si Si O O O O Si Si O Si Si Si O O Si O O O O O Si Si Si O Si Si O O Si Si O Si O O O O O Si Si O O O O O O O O O O O Si O Si O O O Si O O O Si O O O O O O O O Si Si O O O O O Hf Hf Hf O O O Hf O O O O O Hf O Hf O Hf O O O O Hf O O Hf O Hf Hf Hf O O Hf Hf O Hf O O O O O Hf O O O O O Hf Hf Hf O Hf O Hf O O O O O O Hf O O O O O Hf O Hf O Lu Ga Lu Lu O O Lu O Lu O O O O Ga Lu O O O O", "tags": "11101110100010000010101010011111000100001110011001001010010111100110010111211111121212222121212112221222111211222212111221212112221111222222112111111111111111111111", "positions_angstrom": [[4.809, 4.286, 12.014], [8.105, 1.125, 9.253], [1.852, 5.647, 9.612], [2.651, 1.291, 7.284], [5.02, 9.818, 12.516], [6.439, 0.305, 14.481], [3.401, 9.903, 12.752], [8.625, 1.405, 6.174], [3.67, 8.38, 17.068], [2.862, 2.906, 7.214], [1.826, 6.92, 8.567], [10.411, 3.842, 6.125], [7.802, 4.542, 13.473], [6.499, 3.457, 7.448], [7.624, 4.631, 7.492], [4.256, 3.054, 6.293], [7.015, 5.874, 6.668], [8.949, 10.359, 5.752], [3.052, 0.975, 13.021], [7.37, 8.236, 5.626], [9.848, 0.014, 12.738], [3.783, 0.12, 7.321], [2.336, 4.12, 9.975], [3.461, 9.398, 6.29], [3.572, 2.298, 13.738], [7.291, 8.768, 8.832], [8.755, 1.414, 7.818], [1.293, 2.101, 15.7], [7.425, 3.909, 10.244], [8.356, 8.142, 11.711], [6.055, 4.36, 10.969], [9.012, 4.982, 12.463], [2.096, 7.242, 5.421], [6.136, 8.044, 7.942], [7.091, 1.838, 5.688], [0.507, 0.964, 12.059], [9.135, 4.276, 7.037], [0.604, 6.722, 5.908], [6.324, 7.329, 6.479], [3.176, 3.6, 8.673], [2.964, 9.025, 14.029], [8.458, 0.799, 12.785], [7.221, 2.355, 9.822], [7.843, 4.937, 9.056], [9.776, 2.42, 5.543], [7.62, 8.1, 10.273], [1.626, 8.35, 9.299], [1.421, 3.504, 6.708], [3.222, 7.095, 7.744], [8.596, 6.588, 12.163], [3.409, 7.758, 6.266], [8.639, 8.682, 7.873], [6.109, 9.47, 13.638], [4.869, 7.239, 5.757], [2.818, 9.438, 11.321], [10.0, 7.893, 5.643], [8.78, 8.806, 6.225], [1.493, 0.476, 9.671], [7.026, 10.352, 9.08], [7.295, 8.583, 12.903], [0.534, 1.471, 10.516], [4.934, 2.862, 12.896], [1.149, 3.002, 10.311], [5.224, 0.85, 7.097], [3.758, 9.966, 8.782], [8.725, 4.006, 11.198], [2.682, 3.624, 13.949], [0.204, 5.249, 5.288], [0.657, 6.54, 7.526], [2.451, 9.682, 9.769], [5.748, 2.313, 6.576], [9.488, 1.134, 10.099], [6.11, 4.345, 17.761], [6.348, 2.35, 19.52], [7.908, 2.586, 23.23], [8.9, 1.346, 17.414], [7.527, 2.83, 17.95], [4.651, 4.515, 19.056], [4.937, 7.856, 19.053], [6.214, 0.54, 17.484], [3.451, 4.333, 17.192], [2.659, 6.09, 23.224], [7.29, 6.092, 17.194], [10.35, 2.588, 23.173], [1.03, 9.581, 19.614], [7.91, 6.084, 23.225], [2.652, 9.589, 23.228], [10.304, 7.841, 21.216], [9.055, 7.837, 22.803], [6.322, 7.912, 17.529], [6.468, 9.585, 21.703], [8.642, 4.602, 17.855], [9.056, 0.834, 22.805], [0.615, 6.101, 19.496], [7.581, 4.332, 21.414], [3.715, 9.526, 19.466], [3.253, 6.293, 15.494], [3.802, 0.837, 22.803], [5.054, 0.836, 21.218], [7.583, 0.833, 21.417], [10.07, 0.938, 19.126], [5.055, 7.835, 21.216], [3.802, 7.838, 22.8], [3.805, 4.338, 22.805], [10.288, 7.969, 19.142], [8.299, 6.666, 15.464], [0.825, 0.466, 17.538], [1.219, 6.09, 21.697], [10.174, 0.919, 15.781], [3.55, 0.702, 17.529], [6.468, 6.084, 21.702], [7.582, 7.837, 21.415], [5.054, 4.336, 21.22], [10.306, 0.837, 21.217], [5.988, 5.783, 15.709], [10.351, 6.089, 23.17], [2.094, 6.01, 17.161], [1.046, 7.988, 17.487], [3.839, 2.65, 19.217], [2.332, 7.841, 21.409], [2.334, 0.84, 21.412], [6.264, 9.576, 19.564], [6.468, 2.583, 21.703], [7.626, 9.458, 17.793], [1.216, 9.59, 21.698], [10.405, 10.068, 14.212], [4.879, 0.834, 19.13], [10.346, 9.59, 23.172], [1.219, 2.589, 21.7], [2.657, 2.589, 23.229], [8.831, 7.453, 17.896], [9.436, 2.527, 14.852], [9.005, 9.681, 19.232], [6.805, 2.656, 15.878], [5.093, 9.585, 23.171], [9.056, 4.334, 22.8], [5.099, 2.585, 23.177], [5.101, 6.089, 23.176], [7.904, 9.586, 23.236], [2.333, 4.339, 21.414], [0.952, 4.284, 17.501], [10.245, 4.226, 19.082], [10.305, 4.335, 21.215], [2.384, 9.63, 17.988], [4.177, 2.084, 15.249], [0.649, 3.996, 14.804], [5.644, 1.218, 15.888], [6.809, 6.457, 13.934], [9.983, 7.805, 15.754], [0.996, 2.522, 19.476], [6.125, 6.17, 19.549], [7.613, 2.397, 13.874], [4.987, 5.43, 13.132], [4.432, 4.518, 15.283], [8.886, 9.608, 16.266], [3.559, 6.285, 18.865], [0.685, 6.026, 15.702], [5.582, 8.285, 14.626], [3.865, 7.994, 15.263], [2.293, 2.486, 17.589], [9.631, 9.104, 11.848], [8.968, 2.652, 19.478], [10.466, 4.825, 13.006], [3.414, 4.228, 11.186]]}, "run_times": ["melt and quench of 2 cells with the learned potential PET-MAD, 64 runs (164 atoms): 2,304 to 6,166 s each on 4 vCPUs (AMD EPYC, Intel Xeon).", "r²SCAN relaxation, 128 runs (164 atoms): 111 to 1,505 s each on 16 vCPUs (AMD EPYC, Intel Xeon).", "HSE06 single point, 4 runs (164 atoms): 470 to 1,416 s each on 16 vCPUs (AMD EPYC, Intel Xeon)."]}